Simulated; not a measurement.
{"formula": "Rb2VO(P2O7)", "space_group": "Pnma", "property": "band gap", "method": {"name": "HSE06, without phonons or spin–orbit coupling", "program": "dft", "known_error": "In our tests on seven magnetic oxides of Ti or V, HSE06's gap was 0.9 to 2.2 eV wider than the measured one."}, "notes": ["Excitations within a partly filled d shell can absorb light far below this gap.", "The remaining notes are on the crystal's structure and ground state.", "r²SCAN+U can choose the wrong magnetic order, or give one to a crystal that really has none.", "A U can give moments to a compound with one d electron that really has none, as it does the metal SrVO₃, and VO₂, whose ions really pair."], "caution": "The crystal's structure or ground state is in some doubt; see the notes after the results.", "structure": {"cell": {"a": 12.465, "b": 7.206, "c": 9.547}, "sites": [["Rb", "4c", 0.1001, 0.25, 0.1322], ["Rb", "4c", 0.3958, 0.25, 0.9173], ["V", "4c", 0.2886, 0.25, 0.475], ["P", "8d", 0.1528, 0.0453, 0.7239], ["O", "4c", 0.1583, 0.25, 0.7947], ["O", "4c", 0.4087, 0.25, 0.5322], ["O", "8d", 0.0396, 0.5159, 0.7088], ["O", "8d", 0.2241, 0.5663, 0.8231], ["O", "8d", 0.2111, 0.0604, 0.5821]], "relaxed_in": "r²SCAN+U (U = 1 eV on V)", "starting_structure": "a calculated one from the Materials Project"}, "values": {"band_gap_eV": 4.45, "gap_type": "direct", "valence_top_at": "Γ", "conduction_bottom_at": "Γ", "least_direct_gap_eV": 4.45, "sizes_of_the_largest_moments_within_atomic_spheres_μB": {"V": 0.7}}, "ground_state": {"method": "r²SCAN+U", "program": "dft", "energy_above_hull_meV_per_atom": 7, "band_gap_eV": 2.74, "magnetic_order": "ferromagnetic", "kind_of_order_is_decided_in_this_method": false}, "notes_on_the_results": {"notes": ["Both edges belong to the majority spin.", "The remaining notes are on the crystal's structure and ground state.", "The crystal lies 7 meV per atom above another structure of this formula, a measured one (COD 1530290) in space group P2_12_12_1.", "The magnetic order is undecided, since the lowest states are too close to rank with confidence."]}, "run_times": {"this_property": ["HSE06 single point with band energies (52 atoms, 12 k-points, bands at 6 k-points, spin-polarised): 85 s on 32 vCPUs (AMD EPYC)."]}}